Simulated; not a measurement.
{"formula": "NaGaPo2", "space_group": "I4/mcm", "property": "electric field gradients and quadrupole couplings", "method": {"name": "r²SCAN+rVV10", "program": "dft", "known_error": "These runs use's own PAW data, which differ from the ground state's."}, "notes": ["The gradients are for atoms at rest. Vzz is the tensor's principal value of largest size. A coupling is the size of eQVzz/h, for the isotope's tabulated quadrupole moment Q (Stone, IAEA, INDC(NDS)-0833, 2021).", "Spin–orbit coupling is left out, which can move the gradients at and beside Po. In our tests it moved some heavy elements' by next to nothing, and Bi's in Bi₂Se₃ by over half.", "We haven't compared a gradient at Po with measurement, so the known error doesn't cover it.", "The remaining notes are on the crystal's structure and ground state.", "Rough estimates, from structures that learned potentials relaxed, put some other structures of this formula higher, and DFT didn't calculate them.", "Nearly all the compounds of Po from which the hull is built are copies of like elements' compounds, so a missing competing phase is likelier than usual."], "caution": "Some of these results are doubtful; see the notes after them.", "values": {"sites": {"Na": {"Vzz_1e21_V_per_m2": 0.22, "asymmetry": 0.0, "isotope": "23Na", "quadrupole_coupling_size_MHz": 0.561, "highest_NQR_line_MHz": 0.281}, "Ga": {"Vzz_1e21_V_per_m2": -0.3, "asymmetry": 0.0, "Vzz_axis": "along c", "isotope": "69Ga", "quadrupole_coupling_size_MHz": 1.22, "highest_NQR_line_MHz": 0.611}, "Po": {"Vzz_1e21_V_per_m2": -80.1, "asymmetry": 0.33}}}, "structure": {"cell": {"a": 8.357, "c": 6.978}, "sites": [["Na", "4a", 0, 0, 0.25], ["Ga", "4b", 0, 0.5, 0.25], ["Po", "8h", 0.1798, 0.6798, 0]], "relaxed_in": "r²SCAN+rVV10", "starting_structure": "a guess, made by putting other elements into another crystal's structure, with its cell estimated from like compounds, by learned potentials and a fit to DFT's volumes"}, "ground_state": {"method": "r²SCAN+rVV10", "program": "dft", "energy_above_hull_meV_per_atom": 0, "magnetic_order": "none"}, "notes_on_the_results": {"notes": ["By Löwdin's projections in the DFT code, Ga's p orbital along the axis of Vzz holds 0.59 electrons, and the two across it 0.64 each on average. These counts move charge from anions to cations, so they compare only between sites with like neighbours, and to about 0.03 electron. In our tests an imbalance of under 0.2 electron followed the gradient poorly.", "At Na and Po, a coarser mesh of k-points may change the gradient by up to a quarter, or by 0.04 × 10²¹ V/m² where it is small.", "The remaining notes are on the crystal's structure and ground state.", "The ground state's bands, in r²SCAN+rVV10, touch or overlap only slightly, and that functional can close a real gap.", "Spin–orbit coupling takes the ground state's density of states at the Fermi level from 0.01 to 0.06 per eV per atom."]}, "run_times": {"this_property": ["r²SCAN+rVV10 single point with electric field gradients (8 atoms, 12×12×12 k-mesh): 44 s on 4 vCPUs (Intel Xeon).", "r²SCAN+rVV10 single point with electric field gradients on a coarser k-mesh as a check (8 atoms, 768 k-points): 29 s on 4 vCPUs (Intel Xeon).", "r²SCAN+rVV10 single point (8 atoms, 7×7×7 k-mesh): 57 s on 4 vCPUs (Intel Xeon).", "Together these used 8.7 vCPU-minutes."]}}